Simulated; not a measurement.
{"property": "adsorption energy beyond DFT", "adsorbate": "HF", "adsorbate_name": "hydrogen fluoride", "adsorbate_formula": "HF", "surface": "TiN(111), with a full layer of O in the places of the next N", "series": ["Adsorption of the hydrides of C, N, O and F on TiN(111), with a full layer of O in the places of the next N, changing the element", "Adsorption of the hydrogen halides on TiN(111), with a full layer of O in the places of the next N, changing the halogen", "Adsorption of fluorinating gases on TiN(111), with a full layer of O in the places of the next N, changing the gas", "Adsorption of HF on TiN(111), changing how the surface is ended"], "definition": "The energy of the slab with one adsorbate, less those of the relaxed clean slab and the free adsorbate, so that a negative one means binding. It has no zero-point, thermal or spin–orbit term.", "slab": "The slab was cut from the bulk crystal, with 7 atomic layers, of which 4 are Ti. The lowest 3 are held at the bulk's places. A held layer of O covers its back. Its cell has 48 Ti, 36 N and 24 O, and one adsorbate on one side, which is 1.08 per nm².", "structures": "A value beyond DFT is from single points on r²SCAN+rVV10's lattice and structures, and not at its own minimum. The structure with the adsorbate is the lowest found in which it stays whole, from poses that learned potentials proposed. No atom of it is within bonding distance of the surface. It donates 1 hydrogen bond.", "methods": {"RPA": "Exact exchange and the RPA's correlation on PBEsol's orbitals, with PAW, cutoffs of 570 eV for the orbitals and 200 eV for the response, and the DFT code's own corrections for that cutoff and for the mesh. It takes the whole slab, without spin, in a cell 24 Å high, with a shifted 2×2 mesh, and the free adsorbate in a box. The slab has Fermi–Dirac smearing of 0.1 eV.", "the functionals": "Plane-wave PAW DFT, with a dipole correction and Gaussian smearing of 0.2 eV, extrapolated to none. r²SCAN+rVV10 relaxed the slabs at a cutoff of 570 eV with a shifted 2×2 mesh, and their energies are single points with a shifted 3×3 mesh. rev-vdW-DF2 and vdW-DF2 each relaxed the lowest structure and its references again, with no search of its own (so a looser form may be lower in it) and with the slab scaled to its own lattice, at 510 eV (570 for vdW-DF2). The free adsorbate is in a box, at Γ with 0.01 eV of smearing. The DFT code's cutoffs are the middle of a smooth edge, and its single points have its search for lower electronic states. The slab's runs have no spin."}, "known_errors": {"beyond DFT": "This sort of face and adsorbate is unchecked against measurements. In tests of convergence alone, a finer mesh or a higher response cutoff moved the RPA by 0.01 eV (1%) on average.", "the functionals": "This sort of face wasn't checked against measurements. On others r²SCAN+rVV10 mostly bound small adsorbates too strongly, with mean errors of 23% for atoms, radicals and CO on bare metals, 31% for other molecules there and 41% on bare conducting compounds. Against the RPA on its own structures, on Cu, Ru, Mo and TiN, r²SCAN+rVV10 bound molecules more strongly by 0.42 eV on average (44%, in 38 cases), and atoms and radicals by 0.45 eV (12%, in 17). rev-vdW-DF2 did so by 21% and 13%. In 70 random cases, two searches that were at least as thorough as this one differed by over 0.05 eV in five (by up to 1.2 eV, or about 50%), and in a sixth only one of them found a minimum with the molecule whole. So a lower structure is missed in a few per cent or more. In 25 cases, 1.3 to 2 times the area moved the energy by 0.02 eV on average (1%), and 0.19 at most. On ten metallic faces two more held layers moved CO's and O's energies by 0.06 eV on average (2%), and by 0.13 at most."}, "notes": ["The full, ordered layer is an idealised ending."], "adsorption_energy_eV": {"RPA": -0.13, "r²SCAN+rVV10": -0.22, "rev-vdW-DF2": -0.19, "vdW-DF2": -0.24}, "agreement": "All the methods agree on the sign.", "structure": {"about": "In Å, from the slab's nearest atom, with z along the outward normal.", "cell_ang": [[10.347, 0.0, 0.0], [-5.174, 8.961, 0.0], [0.0, 0.0, 26.0]], "adsorbate": ["F -0.54 -0.63 2.55", "H -0.27 -0.32 1.71"], "nearest_atoms_of_the_slab": ["O 0.00 0.00 0.00", "Ti -1.72 0.01 -0.97", "O -2.59 -1.50 -0.03", "Ti 0.87 -1.49 -0.97", "O 0.00 -2.99 -0.02", "O -2.59 1.50 -0.02", "Ti 0.87 1.50 -0.96", "O 2.59 -1.49 -0.02", "O 0.00 2.99 -0.02", "O 2.59 1.49 -0.02"]}, "run_times": ["the RPA on PBEsol's orbitals, in the DFT code, 2 runs (108 to 110 atoms): 159 to 170 s each on one H200.", "the RPA on PBEsol's orbitals, in the DFT code (2 atoms): 12 s on one H100."]}